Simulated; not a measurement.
{"formula": "Ca2PdAu", "space_group": "P2_1/m", "property": "electric field gradients and quadrupole couplings", "method": {"name": "r²SCAN", "program": "our DFT code", "known_error": "These runs use's own PAW data, which differ from the ground state's."}, "notes": ["The gradients are for atoms at rest. Vzz is the tensor's principal value of largest size. A coupling is the size of eQVzz/h, for the isotope's tabulated quadrupole moment Q (Stone, IAEA, INDC(NDS)-0833, 2021). A site's number counts its element's sites in the structure's order.", "Spin–orbit coupling is left out, which can move the gradients at and beside Au. In our tests it moved some heavy elements' by next to nothing, and Bi's in Bi₂Se₃ by over half."], "caution": "Some of these results are doubtful; see the notes after them.", "values": {"sites": {"Ca1": {"Vzz_1e21_V_per_m2": -0.43, "asymmetry": 0.27, "isotope": "43Ca", "quadrupole_coupling_size_MHz": 0.421, "highest_NQR_line_MHz": 0.089}, "Ca2": {"Vzz_1e21_V_per_m2": -0.51, "asymmetry": 0.09, "isotope": "43Ca", "quadrupole_coupling_size_MHz": 0.503, "highest_NQR_line_MHz": 0.108}, "Pd": {"Vzz_1e21_V_per_m2": 3.8, "asymmetry": 0.81, "isotope": "105Pd", "quadrupole_coupling_size_MHz": 60.7, "highest_NQR_line_MHz": 16.6}, "Au": {"Vzz_1e21_V_per_m2": 16.0, "asymmetry": 0.55, "Vzz_axis": "along c", "isotope": "197Au", "quadrupole_coupling_size_MHz": 212, "highest_NQR_line_MHz": 111}}}, "structure": {"cell": {"a": 5.81, "b": 4.469, "c": 7.952, "beta": 110.15}, "sites": [["Ca", "2e", 0.2162, 0.25, 0.4313], ["Ca", "2e", 0.2228, 0.25, 0.9281], ["Pd", "2e", 0.6531, 0.25, 0.2892], ["Au", "2e", 0.6581, 0.25, 0.7887]], "relaxed_in": "r²SCAN", "starting_structure": "a calculated one from the Alexandria database"}, "ground_state": {"method": "r²SCAN", "program": "our DFT code", "energy_above_hull_meV_per_atom": 0, "magnetic_order": "none"}, "notes_on_the_results": {"notes": ["By Löwdin's projections in our DFT code, Au's d orbitals hold 9.70 electrons, and dxy + dx²−y² − (dxz + dyz)/2 − dz² is −0.01, with z along the axis of Vzz. These counts move charge from anions to cations, so they compare only between sites with like neighbours, and to about 0.03 electron. A positive imbalance makes Vzz more positive, but uneven p orbitals, which aren't counted, often outweigh it.", "The gradient at Pd is what is left of large parts that cancel. In our repeats of gradients over 0.3 × 10²¹ V/m² that passed our other checks, our DFT code's and VASP's sizes differed by over a quarter at 3 of 36 sites of Pd.", "The gradient at Au is less sure than the known error says. Those of linear gold(I) were 11 to 38% too small, and those of square-planar gold(III) up to 1.9 mm/s off, most of all where the measured one is near zero.", "At Ca1, Ca2 and Pd, a coarser mesh of k-points may change the gradient by up to a quarter, or by 0.04 × 10²¹ V/m² where it is small.", "Where the asymmetry is near 1, Vzz's sign and axis say little.", "The remaining notes are on the crystal's structure and ground state.", "Learned potentials relaxed some other structures of this formula and put them higher, and DFT didn't calculate them, so one may still be lower."]}, "run_times": {"this_property": ["Our DFT code, r²SCAN single point with electric field gradients (8 atoms, 1,944 k-points): 3.4 min on 16 vCPUs (Intel Xeon).", "Our DFT code, r²SCAN single point with electric field gradients on a coarser k-mesh as a check (8 atoms, 972 k-points): 84 s on 4 vCPUs (Intel Xeon).", "Our DFT code, r²SCAN single point (8 atoms, 490 k-points): 13 s on 16 vCPUs (AMD EPYC).", "Together these used 63 vCPU-minutes."]}}